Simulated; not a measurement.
{"formula": "MgPdCu2", "space_group": "P4/mmm", "property": "Bader charges", "method": {"name": "r²SCAN, with Bader's analysis of the density", "program": "our DFT code", "known_error": "In our tests on over 100 crystals, our DFT code's and VASP's mean charges of an element differed by 0.01 e in the median, and by about 0.3 e at most, in perchlorates, where our DFT code's match a calculation with all the electrons."}, "notes": ["A Bader charge is not an oxidation state: in a salt it's usually smaller, and in an alloy it also counts how the atoms share the space.", "Our own script averages the atoms' charges, and gives any maximum of the density on a bond between two like atoms of a non-metal or metalloid to those atoms.", "Electrons between the atoms, as in an electride, count as an atom's unless the density has a maximum there."], "values": {"mean_charges_e": {"Mg": 1.59, "Pd": -0.97, "Cu": -0.31}, "mean_basin_volumes_Å3": {"Mg": 5.2, "Pd": 19.9, "Cu": 14.6}}, "structure": {"cell": {"a": 3.741, "c": 3.869}, "sites": [["Mg", "1a", 0, 0, 0], ["Pd", "1c", 0.5, 0.5, 0], ["Cu", "2e", 0, 0.5, 0.5]], "relaxed_in": "r²SCAN", "starting_structure": "a calculated one from the Alexandria database"}, "ground_state": {"method": "r²SCAN", "program": "our DFT code", "energy_above_hull_meV_per_atom": 64, "magnetic_order": "none"}, "run_times": {"this_property": ["Our DFT code, r²SCAN single point with Bader charges (4 atoms, 3,920 k-points): 22 s on 4 vCPUs (AMD EPYC)."]}}